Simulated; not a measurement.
{"formula": "NiAuSb4", "space_group": "P2_1/c", "property": "Mössbauer parameters", "of": {"nucleus": "121Sb"}, "method": {"name": "r²SCAN", "program": "dft", "known_error": "In our tests its isomer shifts missed 16 measured ones by 0.5 mm/s on average, and its quadrupole couplings missed 83 measured ones of various elements, three of them Sb's, by 10% in the median."}, "notes": ["The parameters are for atoms at rest. Velocities are for the γ ray of 37.13 keV. The coupling is eQVzz, for the ground level's tabulated quadrupole moment Q of −543 mb (Stone, IAEA, INDC(NDS)-0833, 2021). A site's number counts its element's sites in the structure's order.", "The isomer shift is against InSb, from the density at the nucleus by a straight line that is fitted to the measured shifts of 16 sites. In our tests that line put InSb itself at +0.47 mm/s, and not at zero. How well it ranks similar crystals hasn't been tested.", "Spin–orbit coupling is left out, which can move the gradients at and beside Au and Sb. In our tests it moved some heavy elements' by next to nothing, and Bi's in Bi₂Se₃ by over half."], "structure": {"cell": {"a": 6.503, "b": 6.48, "c": 6.489, "beta": 90.29}, "sites": [["Ni", "2a", 0, 0, 0], ["Au", "2d", 0.5, 0, 0.5], ["Sb", "4e", 0.1104, 0.1368, 0.6373], ["Sb", "4e", 0.3563, 0.6168, 0.6165]], "relaxed_in": "r²SCAN", "starting_structure": "a calculated one from the Alexandria database"}, "values": {"sites": {"Sb1": {"isomer_shift_mm_per_s": -1.48, "quadrupole_coupling_mm_per_s": 3.98, "Vzz_1e21_V_per_m2": -9.09, "asymmetry": 0.4, "Vzz_axis": "at 24° to its shortest bond (to Ni)"}, "Sb2": {"isomer_shift_mm_per_s": -1.41, "quadrupole_coupling_mm_per_s": 3.75, "Vzz_1e21_V_per_m2": -8.55, "asymmetry": 0.4, "Vzz_axis": "towards a neighbouring Ni"}}, "mean_isomer_shift_mm_per_s": -1.44}, "ground_state": {"method": "r²SCAN", "program": "dft", "energy_above_hull_meV_per_atom": 11, "magnetic_order": "none"}, "notes_on_the_results": {"notes": ["By Löwdin's projections, Sb1's valence shell holds 1.79 s and 3.34 p electrons, of which the p orbital along the axis of Vzz holds 1.18 electrons, and the two across it 1.08 each on average; Sb2's valence shell holds 1.78 s and 3.34 p electrons, of which the p orbital along the axis of Vzz holds 1.18 electrons, and the two across it 1.08 each on average. These counts move charge from anions to cations, so they compare only between sites with like neighbours, and to about 0.03 electron. In our tests an imbalance of under 0.2 electron followed the gradient poorly. In a few test crystals an s electron was worth about −19 mm/s of shift, and a p electron +1."]}, "run_times": {"this_property": ["r²SCAN single point with electric field gradients, 2 runs (12 atoms): 19 s (320 k-points) and 29 s (686 k-points) on 16 vCPUs (AMD EPYC).", "r²SCAN single point (12 atoms, 320 k-points): 25 s on 16 vCPUs (AMD EPYC).", "Together these used 19 vCPU-minutes."]}}